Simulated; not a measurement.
{"formula": "K4TlF5", "space_group": "Immm", "property": "electric field gradients and quadrupole couplings", "method": {"name": "r²SCAN", "program": "dft", "known_error": "In our tests on 74 crystals, 83 quadrupole couplings of various elements lay typically 10% from the measured ones, and within 25% four times in five, though small ones can be far off."}, "notes": ["The gradients are for atoms at rest. Vzz is the tensor's principal value of largest size. A coupling is the size of eQVzz/h, for the isotope's tabulated quadrupole moment Q (Stone, IAEA, INDC(NDS)-0833, 2021). A site's number counts its element's sites in the structure's order.", "Spin–orbit coupling is left out, which can move the gradients at and beside Tl. In our tests it moved some heavy elements' by next to nothing, and Bi's in Bi₂Se₃ by over half.", "We haven't compared a gradient at Tl with measurement, so the known error doesn't cover it.", "The remaining notes are on the crystal's structure and ground state.", "Without spin–orbit coupling, the gap in r²SCAN of a halide of Tl or Pb is typically about 10% too narrow.", "With spin–orbit coupling a gap in r²SCAN is usually too narrow, so it needn't be nearer the real one than the gap without."], "caution": "Some of these results are doubtful; see the notes after them.", "values": {"sites": {"K1": {"Vzz_1e21_V_per_m2": 0.35, "asymmetry": 0.48, "Vzz_axis": "along b (towards a neighbouring F)", "isotope": "39K", "quadrupole_coupling_size_MHz": 0.516, "highest_NQR_line_MHz": 0.268}, "K2": {"Vzz_1e21_V_per_m2": 0.039, "asymmetry": 0.9, "Vzz_axis": "along b (towards a neighbouring F)", "isotope": "39K", "quadrupole_coupling_size_MHz": 0.056, "highest_NQR_line_MHz": 0.032}, "Tl": {"Vzz_1e21_V_per_m2": -3.77, "asymmetry": 0.49}, "F1": {"Vzz_1e21_V_per_m2": 1.78, "asymmetry": 0.05}, "F2": {"Vzz_1e21_V_per_m2": -0.71, "asymmetry": 0.33}, "F3": {"Vzz_1e21_V_per_m2": 0.087, "asymmetry": 0.27}}}, "structure": {"cell": {"a": 3.786, "b": 5.372, "c": 19.069}, "sites": [["K", "4i", 0, 0, 0.2026], ["K", "4i", 0, 0, 0.399], ["Tl", "2a", 0, 0, 0], ["F", "2d", 0.5, 0, 0.5], ["F", "4j", 0.5, 0, 0.1065], ["F", "4j", 0.5, 0, 0.3011]], "relaxed_in": "r²SCAN", "starting_structure": "a calculated one, made by putting other elements into a structure from the Materials Project or the Crystallography Open Database and relaxing it with the learned potential PET-OMat"}, "ground_state": {"method": "r²SCAN", "program": "dft", "energy_above_hull_meV_per_atom": 12, "magnetic_order": "none"}, "notes_on_the_results": {"notes": ["Where the asymmetry is near 1, Vzz's sign and axis say little."]}, "run_times": {"this_property": ["r²SCAN single point with electric field gradients (10 atoms, 240 k-points): 19 s on 4 vCPUs (Intel Xeon)."]}}